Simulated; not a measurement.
{"formula": "YSc2Pt", "space_group": "Cmcm", "property": "electric field gradients and quadrupole couplings", "method": {"name": "r²SCAN", "program": "dft", "known_error": "These runs use's own PAW data, which differ from the ground state's."}, "notes": ["The gradients are for atoms at rest. Vzz is the tensor's principal value of largest size. A coupling is the size of eQVzz/h, for the isotope's tabulated quadrupole moment Q (Stone, IAEA, INDC(NDS)-0833, 2021).", "Spin–orbit coupling is left out, which can move the gradients at and beside Pt. In our tests it moved some heavy elements' by next to nothing, and Bi's in Bi₂Se₃ by over half.", "We haven't compared a gradient at Pt with measurement, so the known error doesn't cover it."], "caution": "Some of these results are doubtful; see the notes after them.", "structure": {"cell": {"a": 4.506, "b": 11.365, "c": 7.464}, "sites": [["Y", "4c", 0, 0.0516, 0.25], ["Sc", "8f", 0, 0.3434, 0.0449], ["Pt", "4c", 0, 0.799, 0.25]], "relaxed_in": "r²SCAN", "starting_structure": "a calculated one from the Alexandria database"}, "values": {"sites": {"Y": {"Vzz_1e21_V_per_m2": -8.42, "asymmetry": 0.06}, "Sc": {"Vzz_1e21_V_per_m2": 1.78, "asymmetry": 0.25, "isotope": "45Sc", "quadrupole_coupling_size_MHz": 9.48, "highest_NQR_line_MHz": 2.02}, "Pt": {"Vzz_1e21_V_per_m2": -2.57, "asymmetry": 0.53, "Vzz_axis": "along c"}}}, "ground_state": {"method": "r²SCAN", "program": "dft", "energy_above_hull_meV_per_atom": 44, "magnetic_order": null}, "notes_on_the_results": {"notes": ["By Löwdin's projections in the DFT code, Pt's d orbitals hold 8.95 electrons, and dxy + dx²−y² − (dxz + dyz)/2 − dz² is −0.01, with z along the axis of Vzz. These counts move charge from anions to cations, so they compare only between sites with like neighbours, and to about 0.03 electron. A positive imbalance makes Vzz more positive, but uneven p orbitals, which aren't counted, often outweigh it.", "The gradient at Pt is what is left of large parts that cancel.", "At Y and Sc, a coarser mesh of k-points may change the gradient by up to a quarter, or by 0.04 × 10²¹ V/m² where it is small."]}, "run_times": {"this_property": ["r²SCAN single point with electric field gradients (8 atoms, 2,160 k-points): 4.0 min on 4 vCPUs (Intel Xeon).", "r²SCAN single point with electric field gradients on a coarser k-mesh as a check (8 atoms, 960 k-points): 1.8 min on 4 vCPUs (Intel Xeon).", "r²SCAN single point (8 atoms, 540 k-points): 32 s on 4 vCPUs (AMD EPYC).", "Together these used 25 vCPU-minutes."]}}